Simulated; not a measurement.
{"formula": "FrCaI3", "space_group": "P6_3/mmc", "property": "refractive index and optical absorption", "method": {"name": "r²SCAN+rVV10 by independent particles, moved to HSE06's gap, without excitons, local fields, phonons or spin–orbit coupling", "program": "dft", "known_error": "In our tests on 54 crystals with direct gaps over 1.2 eV, it missed the refractive index measured below the gap by 3% on average, while Abbe numbers were about a quarter too high, and absorption near the edge was often only half the measured."}, "notes": ["If p, d or f levels of I form a band edge, spin–orbit coupling mixes them, which can brighten a weak or forbidden transition, though not one that parity forbids, and can shrink the spread between polarisations.", "The onsets rest on HSE06's gap, which is too narrow in such halides, and leave out excitons, which lower a real edge and so take back part of that error. In our tests on five, that gap lay from 1.5 eV under the measured edge of absorption to 0.3 above it.", "The remaining notes are on the crystal's structure and ground state.", "Nearly all the compounds of Fr from which the hull is built are copies of like elements' compounds, so a missing competing phase is likelier than usual.", "The gap of a halide in r²SCAN+rVV10 is typically 25 to 35% too narrow, by our tests.", "With spin–orbit coupling a gap in r²SCAN+rVV10 is usually too narrow, so it needn't be nearer the real one than the gap without."], "caution": "Some of these results are doubtful; see the notes after them.", "values": {"refractive_index_at_long_wavelengths": 1.87, "electronic_permittivity": 3.5, "refractive_index_at_589_nm": 1.92, "birefringence_at_long_wavelengths": 0.0, "birefringence_at_589_nm": 0.0, "abbe_number": 25, "onset_of_direct_absorption_at_1_per_μm_eV": 4.7, "onset_above_band_gap_eV": 0.36, "onset_of_direct_absorption_at_10_per_μm_eV": 4.92, "direct_absorption_at_589_nm_per_μm": 0, "efficiency_of_an_ideal_solar_cell_0.5_μm_thick_by_direct_absorption_percent": 0.0}, "structure": {"cell": {"a": 8.396, "c": 7.419}, "sites": [["Fr", "2c", "1/3", "2/3", 0.25], ["Ca", "2a", 0, 0, 0], ["I", "6h", 0.8292, 0.6584, 0.25]], "relaxed_in": "r²SCAN+rVV10", "starting_structure": "a guess, made by putting other elements into another crystal's structure, with its cell estimated from like compounds, by learned potentials and a fit to DFT's volumes"}, "ground_state": {"method": "r²SCAN+rVV10", "program": "dft", "energy_above_hull_meV_per_atom": 9, "magnetic_order": "none"}, "notes_on_the_results": {"notes": ["Every transition is moved up by 0.65 eV, which makes the least direct gap 4.35 eV, as in HSE06. That is also its band gap.", "The transition across r²SCAN+rVV10's least direct gap, at Γ, is forbidden or nearly so: its Kane energy 2|p|²/m is under 0.01 eV. The first transition at that point whose mean Kane energy is 1 eV or more lies 0.48 eV higher.", "Direct absorption that is under 1 per μm, but can still matter in a thick piece, begins at the least direct gap of 4.35 eV.", "Some polarisation reaches 1 per μm at 4.61 eV, and at 4.81 eV all of them do, a spread of 0.20 eV. By axis, it is first reached at 4.61 eV across c and 4.81 eV along c.", "Up to 11 eV, the mean ε₂, smoothed by 0.1 eV, has a peak of 7.2 at 7.6 eV.", "Spin–orbit coupling, which is left out, narrows the least direct gap by 0.30 eV, and may move the onsets by as much.", "The remaining notes are on the crystal's structure and ground state.", "The crystal lies 9 meV per atom above another structure of this formula, one built by analogy with a form of CsCaI₃, in space group Pnma."]}, "run_times": {"this_property": ["HSE06 single point with band energies (10 atoms, 3×3×3 k-mesh, bands at 4 k-points): 27 s on 32 vCPUs (Intel Xeon).", "r²SCAN+rVV10 single point with independent-particle optics, 2 runs (10 atoms, 4×4×4 k-mesh): 66 s (1 k-point for the optics, 44 empty bands) and 14 min (85 empty bands, k·p interpolation between the k-points) on 4 vCPUs (Intel Xeon).", "Together these used 75 vCPU-minutes."]}}